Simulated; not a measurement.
{"formula": "Hf3Rh5", "space_group": "Cmmm", "property": "electric field gradients and quadrupole couplings", "method": {"name": "r²SCAN", "program": "dft", "known_error": "In our tests on 74 crystals, 83 quadrupole couplings of various elements lay typically 10% from the measured ones, and within 25% four times in five, though small ones can be far off."}, "notes": ["The gradients are for atoms at rest. Vzz is the tensor's principal value of largest size. A coupling is the size of eQVzz/h, for the isotope's tabulated quadrupole moment Q (Stone, IAEA, INDC(NDS)-0833, 2021). A site's number counts its element's sites in the structure's order.", "Spin–orbit coupling is left out, which can move the gradients at and beside Hf. In our tests it moved some heavy elements' by next to nothing, and Bi's in Bi₂Se₃ by over half."], "caution": "Some of these results are doubtful; see the notes after them.", "structure": {"cell": {"a": 7.179, "b": 8.466, "c": 4.243}, "sites": [["Hf", "2a", 0, 0, 0], ["Hf", "4j", 0, 0.2931, 0.5], ["Rh", "2b", 0.5, 0, 0], ["Rh", "4e", 0.25, 0.25, 0], ["Rh", "4h", 0.2146, 0, 0.5]], "relaxed_in": "r²SCAN", "starting_structure": "a calculated one from the Alexandria database"}, "values": {"sites": {"Hf1": {"Vzz_1e21_V_per_m2": 17.4, "asymmetry": 0.89, "Vzz_axis": "along b", "isotope": "177Hf", "quadrupole_coupling_size_MHz": 1420, "highest_NQR_line_MHz": 278}, "Hf2": {"Vzz_1e21_V_per_m2": -1.78, "asymmetry": 0.95, "Vzz_axis": "along a", "isotope": "177Hf", "quadrupole_coupling_size_MHz": 145, "highest_NQR_line_MHz": 28.2}, "Rh1": {"Vzz_1e21_V_per_m2": 8.63, "asymmetry": 0.46}, "Rh2": {"Vzz_1e21_V_per_m2": -10.6, "asymmetry": 0.77}, "Rh3": {"Vzz_1e21_V_per_m2": -3.45, "asymmetry": 0.07}}}, "ground_state": {"method": "r²SCAN", "program": "dft", "energy_above_hull_meV_per_atom": 8, "magnetic_order": "none"}, "notes_on_the_results": {"notes": ["At Rh1, Rh2 and Rh3, a coarser mesh of k-points may change the gradient by up to a quarter, or by 0.04 × 10²¹ V/m² where it is small.", "Where the asymmetry is near 1, Vzz's sign and axis say little.", "The remaining notes are on the crystal's structure and ground state.", "The crystal lies 8 meV per atom above another structure of this formula, a measured one (COD 1523697) in space group Pbam."]}, "run_times": {"this_property": ["r²SCAN single point with electric field gradients, 2 runs (8 atoms): 19 s (3,072 k-points) and 25 s (1,458 k-points) on 16 vCPUs."]}}